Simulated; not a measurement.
{"formula": "Zr3Rh5", "space_group": "Cmmm", "property": "orbital make-up of the electronic states", "method": {"name": "r²SCAN, with Löwdin's projections of the states", "program": "our DFT code", "known_error": "In our tests on 61 crystals, our DFT code and VASP agreed within 0.05 eV on a centre and 1 point on a share nine times in ten, but another choice of orbitals often changes a share by 10 to 60% of itself, and typically moves a centre by 0.1 eV, or by 0.3 for an early metal's d and 0.7 for a metal's p."}, "notes": ["Our DFT code projects the states on free atoms' orbitals, made orthogonal by Löwdin's method, and our own script averages over energy, so counts and shares are approximate.", "A shell's centre is the mean energy of the middle 80% of its filled states, over all its element's atoms, and its marks are the means around their 10% and 90% points. Its count includes its share of the bonds, so a formally empty shell has one too.", "Energies are from the Fermi level, and states are counted down to −12 eV, or −17 for Zr 4d. A shell may have gaps between its marks, so its centre is a mean and needn't be a level. Weight in a distant band can pull a mark far out, and the centre too.", "Densities of states are of both spins, and are converged to about 5%, except beside narrow peaks and in dips. Those at the Fermi level are averaged over about 0.1 eV, so beside a steep edge they take in its tail.", "The rest of the states lies in shells that aren't named, such as most elements' outer s, or in no orbital, as between the atoms. Most metals' empty p shells aren't projected on, so their neighbours' counts and shares take in part of that weight."], "structure": {"cell": {"a": 7.203, "b": 8.531, "c": 4.278}, "sites": [["Zr", "2a", 0, 0, 0], ["Zr", "4j", 0, 0.2948, 0.5], ["Rh", "2b", 0.5, 0, 0], ["Rh", "4e", 0.25, 0.25, 0], ["Rh", "4h", 0.2144, 0, 0.5]], "relaxed_in": "r²SCAN", "starting_structure": "a calculated one from the Alexandria database"}, "values": {"filled_shells": {"Zr 4d": {"electrons_per_atom": 2.8, "centre_eV": -3.03, "lower_mark_eV": -4.7, "upper_mark_eV": -0.8}, "Rh 4d": {"electrons_per_atom": 8.3, "centre_eV": -2.75, "lower_mark_eV": -4.4, "upper_mark_eV": -1.0}}, "states_at_the_fermi_level_per_eV_per_atom": 0.4, "mean_states_per_eV_per_atom_in_ranges_from_the_fermi_level": {"−1.5 to 0 eV": 0.87, "−0.3 to 0 eV": 0.55, "0 to 0.3 eV": 0.37, "0 to 1.5 eV": 0.61}, "shares_at_the_fermi_level_percent": {"Rh 4d": 60, "Zr 4d": 23, "the rest": 17}, "states_at_the_fermi_level_per_eV_per_atom_of_its_element": {"Zr 4d": 0.25, "Rh 4d": 0.39}}, "ground_state": {"method": "r²SCAN", "program": "our DFT code", "energy_above_hull_meV_per_atom": 6, "magnetic_order": "none"}, "notes_on_the_results": {"notes": ["Within 1.5 eV of the Fermi level the density of states, per eV and atom and averaged over about 0.1 eV, is highest (1.36) at −1.40 eV. Within 1.5 eV of the Fermi level it is lowest (0.36) at +0.30 eV.", "The remaining notes are on the crystal's structure and ground state.", "The crystal lies 6 meV per atom above another structure of this formula, one from the Materials Project in space group Cmcm."]}, "run_times": {"this_property": ["Our DFT code, r²SCAN single point with density of states (8 atoms, 392 k-points, 2,160-point k-mesh for the density of states): 28 s on 16 vCPUs (Intel Xeon)."]}}